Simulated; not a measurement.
{"material": "Ga0.75Sc0.25N with O on 12.5% of the anion sites and compensating vacancies on 4.17% of the cation sites, stress-free", "series": ["Wurtzites with 6 O on anion sites and 2 cation vacancies, in a cell of 48 formula units, stress-free: the host changes", "Ga0.75Sc0.25N with 3n O on anion sites and n cation vacancies, in a cell of 48 formula units, stress-free: the number n changes"], "method": "Plane-wave PAW DFT in our DFT code, with static nuclei, in a neutral periodic cell of 48 formula units, Ga34Sc12N42O6. Structures were searched with the learned potential PET-MAD, which also proposed the steps, and relaxed on r²SCAN+rVV10's forces at the k-point (¼, ¼, ¼). Values in r²SCAN, PBEsol and LDA are each relaxed again in that functional, on its own lattice, and HSE06's are single points on the r²SCAN+rVV10 structures. Energies, gaps and charges are taken on four k-points that include Γ, after a search for lower electronic states, which also tries spin in the main method, and in the others if the gap is narrow. A gap is between the last filled and the first empty level there, a defect's included. The smooth cutoff is centred at 570 eV, or 510 eV in HSE06. The cell's size and c/a are free, and it keeps its hexagonal or cubic shape. The cations are in one fixed quasi-random arrangement. Coordinations are Hoppe's effective ones, with their weighted bond lengths. PET-MAD tried each compensating vacancy or guest anion on each site in turn, separately in each stress-free phase. The layered structure is the wurtzite's own cell, relaxed with each column's mean buckling held at zero, so it needn't be a minimum. Rock salt and zinc blende have a quasi-random arrangement of their own. Two cells' levels are lined up by the mean electrostatic potential at their N atoms. There is no vibrational, surface or interface energy.", "known_errors": ["The checks against measurements give mean differences, for r²SCAN+rVV10 unless another method is named. Our marks were set beforehand. A value's is in brackets, and changes between compositions or stresses have to be within 50% of their size, with 80% going the right way.", "The lattice constant a, against AlScN and GaScN films: 0.8% off on 13 values (mark 1%); the changes are 31% off; 9 of 9 go the right way. This met our marks.", "The ratio c/a, against AlScN, AlBN, GaScN and ZnMgO films: 0.9% off on 20 values (mark 1.5%); the changes are 33% off; 12 of 12 go the right way. This met our marks.", "The HSE06 gap, against AlScN, AlBN, AlYN and ZnMgO films: 12% off on 13 values (mark 10%); the changes are 39% off; 7 of 8 go the right way. This missed our marks.", "The dopant's share past which rock salt is lower than wurtzite, against where it first appears in films: 33% off on 4 values (mark 25%). This missed our marks. It's 49% against 35 to 40% in AlScN, 37% against 58% in ZnMgO, and 19% against 30% in AlCrN.", "Other dopants weren't checked, nor the effects of vacancies or strain.", "VASP's r²SCAN+rVV10 differs by 1% on 7 energies (of 339 meV per formula unit on average).", "In undoped crystals, on 33 energies (of 350 meV per formula unit on average), the differences from the RPA are 3% for r²SCAN+rVV10, 5% for r²SCAN, 9% for PBEsol, 6% for LDA and 4% for HSE06.", "A doped cell's stress-free phases are searched twice, the second time harder. So a lower form may remain.", "Another quasi-random arrangement of the dopants changed 36 energies between phases by 5% on average, and 27 meV per formula unit at most."], "energy_over_the_wurtzite_phase_meV_per_formula_unit": {"layered hexagonal (held flat)": {"r²SCAN+rVV10": 235.8, "r²SCAN": 247.6, "PBEsol": 219.8, "LDA": 221.6, "HSE06": 248.3, "methods_agree_on_the_sign": "yes"}, "rock salt": {"r²SCAN+rVV10": 382.3, "r²SCAN": 437.2, "PBEsol": 365.5, "LDA": 356.4, "HSE06": 453.1, "methods_agree_on_the_sign": "yes"}, "zinc blende": {"r²SCAN+rVV10": 52.6, "r²SCAN": 53.6, "PBEsol": 47.3, "LDA": 48.4, "HSE06": 59.6, "methods_agree_on_the_sign": "yes"}}, "lowest_of_these": {"r²SCAN+rVV10": "wurtzite", "r²SCAN": "wurtzite", "PBEsol": "wurtzite", "LDA": "wurtzite", "HSE06": "wurtzite"}, "changes": {"from": "GaN with Sc on 25% of the cation sites, stress-free", "the layered hexagonal (held flat) phase's energy over the wurtzite phase's, in meV per formula unit": {"r²SCAN+rVV10": -32.4, "r²SCAN": -31.2, "PBEsol": -28.5, "LDA": -30.5, "HSE06": -27.8, "methods_agree_on_the_sign": "yes"}, "the rock salt phase's energy over the wurtzite phase's, in meV per formula unit": {"r²SCAN+rVV10": -90.1, "r²SCAN": -91.6, "PBEsol": -81.3, "LDA": -87.2, "HSE06": -83.7, "methods_agree_on_the_sign": "yes"}, "the zinc blende phase's energy over the wurtzite phase's, in meV per formula unit": {"r²SCAN+rVV10": 0.7, "r²SCAN": 2.0, "PBEsol": 0.5, "LDA": 1.3, "HSE06": 3.0, "methods_agree_on_the_sign": "too close to tell"}, "the wurtzite phase's gap, in eV": {"r²SCAN+rVV10": -0.34, "r²SCAN": -0.33, "PBEsol": -0.34, "LDA": -0.36, "HSE06": -0.34, "methods_agree_on_the_sign": "yes"}, "the wurtzite phase's last filled and first empty levels, in eV": {"HSE06": [0.24, -0.1]}}, "phases": {"wurtzite": {"search": "PET-MAD relaxed 443 starts, of which 424 kept this phase, and r²SCAN+rVV10 refined 18.", "r²SCAN+rVV10": {"a_A": 3.281, "c_A": 5.162, "c_over_a": 1.573, "mean_u": 0.391, "least_and_most_buckling_of_a_column_A": [0.07, 0.66], "volume_per_cation_site_A3": 24.06, "by_element": {"Ga": {"coordination": 4.0, "bond_A": 1.943, "bader_charge_e": 1.68}, "Sc": {"coordination": 4.1, "bond_A": 2.076, "bader_charge_e": 1.91}, "N": {"coordination": 3.8, "bond_A": 1.971, "bader_charge_e": -1.71}, "O": {"coordination": 2.9, "bond_A": 1.944, "bader_charge_e": -1.36}}}, "r²SCAN": {"a_A": 3.287, "c_A": 5.178}, "PBEsol": {"a_A": 3.283, "c_A": 5.171}, "LDA": {"a_A": 3.253, "c_A": 5.12}, "gap_eV": {"r²SCAN+rVV10": 2.49, "r²SCAN": 2.5, "PBEsol": 2.04, "LDA": 2.23, "HSE06": 3.32}, "lowest_sites_found": [{"what": "cation vacancy", "bonded_sites": ["N", "O", "O", "O"], "nearest_vacancy_A": 5.6}, {"what": "cation vacancy", "bonded_sites": ["N", "O", "O", "O"], "nearest_vacancy_A": 5.6}, {"what": "O", "bonded_sites": ["Ga", "Ga", "Ga", "vacancy"], "nearest_vacancy_A": 2.0}, {"what": "O", "bonded_sites": ["Ga", "Ga", "Ga", "vacancy"], "nearest_vacancy_A": 2.0}, {"what": "O", "bonded_sites": ["Ga", "Ga", "Sc", "vacancy"], "nearest_vacancy_A": 2.0}, {"what": "O", "bonded_sites": ["Ga", "Ga", "Sc", "vacancy"], "nearest_vacancy_A": 2.0}, {"what": "O", "bonded_sites": ["Ga", "Ga", "Sc", "vacancy"], "nearest_vacancy_A": 2.0}, {"what": "O", "bonded_sites": ["Ga", "Sc", "Sc", "vacancy"], "nearest_vacancy_A": 2.0}]}, "layered hexagonal (held flat)": {"r²SCAN+rVV10": {"a_A": 3.428, "c_A": 4.517, "c_over_a": 1.318, "mean_u": 0.5, "least_and_most_buckling_of_a_column_A": [0.0, 0.0], "volume_per_cation_site_A3": 22.98, "by_element": {"Ga": {"coordination": 4.0, "bond_A": 1.981, "bader_charge_e": 1.71}, "Sc": {"coordination": 4.7, "bond_A": 2.111, "bader_charge_e": 1.92}, "N": {"coordination": 4.0, "bond_A": 2.011, "bader_charge_e": -1.74}, "O": {"coordination": 3.4, "bond_A": 2.013, "bader_charge_e": -1.37}}}, "r²SCAN": {"a_A": 3.432, "c_A": 4.541}, "PBEsol": {"a_A": 3.431, "c_A": 4.519}, "LDA": {"a_A": 3.402, "c_A": 4.469}, "gap_eV": {"r²SCAN+rVV10": 2.12, "r²SCAN": 2.11, "PBEsol": 1.68, "LDA": 1.88, "HSE06": 2.91}, "last_filled_and_first_empty_levels'_shifts_from_the_wurtzite_phase_eV": {"HSE06": [0.39, -0.02]}}, "rock salt": {"search": "PET-MAD relaxed 411 starts, of which 411 kept this phase, and r²SCAN+rVV10 refined 18.", "r²SCAN+rVV10": {"a_A": 4.288, "volume_per_cation_site_A3": 19.71, "by_element": {"Ga": {"coordination": 5.8, "bond_A": 2.108, "bader_charge_e": 1.73}, "Sc": {"coordination": 5.9, "bond_A": 2.179, "bader_charge_e": 1.95}, "N": {"coordination": 5.7, "bond_A": 2.125, "bader_charge_e": -1.76}, "O": {"coordination": 4.7, "bond_A": 2.124, "bader_charge_e": -1.39}}}, "r²SCAN": {"a_A": 4.301}, "PBEsol": {"a_A": 4.293}, "LDA": {"a_A": 4.253}, "gap_eV": {"r²SCAN+rVV10": 2.06, "r²SCAN": 2.14, "PBEsol": 1.56, "LDA": 1.6, "HSE06": 2.79}, "last_filled_and_first_empty_levels'_shifts_from_the_wurtzite_phase_eV": {"HSE06": [0.24, -0.29]}, "lowest_sites_found": [{"what": "cation vacancy", "bonded_sites": ["N", "N", "N", "N", "O", "O"], "nearest_vacancy_A": 5.3}, {"what": "cation vacancy", "bonded_sites": ["N", "N", "O", "O", "O", "O"], "nearest_vacancy_A": 5.3}, {"what": "O", "bonded_sites": ["Ga", "Ga", "Ga", "Ga", "Sc", "vacancy"], "nearest_vacancy_A": 2.1}, {"what": "O", "bonded_sites": ["Ga", "Ga", "Ga", "Sc", "Sc", "vacancy"], "nearest_vacancy_A": 2.1}, {"what": "O", "bonded_sites": ["Ga", "Ga", "Ga", "Ga", "Sc", "vacancy"], "nearest_vacancy_A": 2.1}, {"what": "O", "bonded_sites": ["Ga", "Ga", "Ga", "Ga", "Sc", "vacancy"], "nearest_vacancy_A": 2.1}, {"what": "O", "bonded_sites": ["Ga", "Ga", "Sc", "Sc", "Sc", "vacancy"], "nearest_vacancy_A": 2.1}, {"what": "O", "bonded_sites": ["Ga", "Ga", "Sc", "Sc", "Sc", "vacancy"], "nearest_vacancy_A": 2.1}]}, "zinc blende": {"search": "PET-MAD relaxed 411 starts, of which 411 kept this phase, and r²SCAN+rVV10 refined 10.", "r²SCAN+rVV10": {"a_A": 4.579, "volume_per_cation_site_A3": 24.01, "by_element": {"Ga": {"coordination": 4.0, "bond_A": 1.949, "bader_charge_e": 1.65}, "Sc": {"coordination": 4.0, "bond_A": 2.054, "bader_charge_e": 1.9}, "N": {"coordination": 3.9, "bond_A": 1.974, "bader_charge_e": -1.69}, "O": {"coordination": 3.0, "bond_A": 1.941, "bader_charge_e": -1.34}}}, "r²SCAN": {"a_A": 4.59}, "PBEsol": {"a_A": 4.583}, "LDA": {"a_A": 4.541}, "gap_eV": {"r²SCAN+rVV10": 1.82, "r²SCAN": 1.8, "PBEsol": 1.38, "LDA": 1.53, "HSE06": 2.66}, "last_filled_and_first_empty_levels'_shifts_from_the_wurtzite_phase_eV": {"HSE06": [0.54, -0.12]}, "lowest_sites_found": [{"what": "cation vacancy", "bonded_sites": ["N", "N", "O", "O"], "nearest_vacancy_A": 4.6}, {"what": "cation vacancy", "bonded_sites": ["O", "O", "O", "O"], "nearest_vacancy_A": 4.6}, {"what": "O", "bonded_sites": ["Ga", "Sc", "Sc", "vacancy"], "nearest_vacancy_A": 2.0}, {"what": "O", "bonded_sites": ["Ga", "Ga", "Sc", "vacancy"], "nearest_vacancy_A": 2.0}, {"what": "O", "bonded_sites": ["Ga", "Sc", "Sc", "vacancy"], "nearest_vacancy_A": 2.0}, {"what": "O", "bonded_sites": ["Ga", "Sc", "Sc", "vacancy"], "nearest_vacancy_A": 2.0}, {"what": "O", "bonded_sites": ["Ga", "Ga", "Ga", "vacancy"], "nearest_vacancy_A": 2.0}, {"what": "O", "bonded_sites": ["Ga", "Ga", "Sc", "vacancy"], "nearest_vacancy_A": 2.0}]}}, "r²SCAN+rVV10_structure_of_the_wurtzite_phase": {"cell_A": [[9.843, 0.0, 0.0], [0.0, 11.365, 0.0], [0.0, 0.0, 10.324]], "fractional_positions": {"Ga": "0.9974 0.0064 0.0013; 0.1599 0.2528 0.9936; 0.9955 0.1647 0.2533; 0.1602 0.4141 0.2495; 0.9923 0.0056 0.5029; 0.1592 0.2529 0.5041; 0.9951 0.1693 0.7525; 0.1592 0.4194 0.7514; 0.9973 0.4985 0.0021; 0.0007 0.6691 0.2492; 0.1527 0.9128 0.2503; 0.9931 0.4943 0.5033; 0.9953 0.6655 0.7527; 0.1640 0.9192 0.7545; 0.5042 0.4119 0.2586; 0.5051 0.2468 0.5061; 0.3327 0.4942 0.0065; 0.5032 0.7495 0.9996; 0.5099 0.9147 0.2568; 0.5161 0.7511 0.5039; 0.5008 0.9136 0.7485; 0.8327 0.2486 0.0022; 0.6727 0.1611 0.2581; 0.6720 0.9976 0.5061; 0.8319 0.2497 0.5048; 0.6746 0.1649 0.7523; 0.8365 0.4168 0.7543; 0.6656 0.5028 0.9992; 0.8350 0.7490 0.0024; 0.8357 0.9198 0.2526; 0.6748 0.5004 0.5054; 0.8355 0.7505 0.5027; 0.6768 0.6705 0.7519; 0.8415 0.9152 0.7498", "Sc": "0.1542 0.7532 0.9774; 0.3307 0.0065 0.0137; 0.5000 0.2544 0.0022; 0.3296 0.9985 0.4855; 0.3289 0.1659 0.7262; 0.5040 0.4200 0.7428; 0.3329 0.6685 0.2323; 0.3300 0.4998 0.4867; 0.3346 0.6672 0.7553; 0.6713 0.9947 0.9921; 0.8338 0.4129 0.2454; 0.6709 0.6687 0.2480", "N": "0.9991 0.0046 0.1915; 0.9963 0.1680 0.4410; 0.1502 0.4129 0.4354; 0.0012 0.0041 0.6900; 0.1464 0.2593 0.6932; 0.9949 0.1695 0.9417; 0.1636 0.4193 0.9430; 0.0069 0.5070 0.1901; 0.1553 0.7555 0.1933; 0.9970 0.5028 0.6909; 0.1591 0.7525 0.7486; 0.9802 0.6548 0.9412; 0.1599 0.9340 0.9457; 0.3308 0.1752 0.4926; 0.5134 0.4111 0.4479; 0.3327 0.9845 0.6893; 0.5167 0.2463 0.6972; 0.3235 0.1756 0.9417; 0.5002 0.4267 0.9429; 0.3335 0.4804 0.2002; 0.5052 0.7606 0.1865; 0.5149 0.9116 0.4424; 0.3213 0.4966 0.6848; 0.5140 0.7505 0.6902; 0.3387 0.6600 0.9651; 0.4946 0.9097 0.9372; 0.6665 0.0009 0.1957; 0.8320 0.2379 0.1908; 0.6691 0.1621 0.4459; 0.8314 0.4125 0.4464; 0.6723 0.9977 0.6970; 0.8334 0.2515 0.6932; 0.6740 0.1683 0.9397; 0.8316 0.4143 0.9470; 0.6577 0.4966 0.1879; 0.8435 0.7588 0.1913; 0.6745 0.6646 0.4481; 0.8370 0.9151 0.4425; 0.6818 0.5080 0.6938; 0.8389 0.7529 0.6892; 0.6691 0.6690 0.9439; 0.8477 0.9098 0.9378", "O": "0.1352 0.2605 0.1804; 0.9766 0.6520 0.4341; 0.1479 0.9354 0.4306; 0.3310 0.9781 0.2132; 0.5258 0.2549 0.1971; 0.3674 0.6655 0.4284"}}, "run_times": ["one phase's search with PET-MAD, and its r²SCAN+rVV10 relaxations in our DFT code, 6 runs (94 atoms): 819 to 4,563 s each on 8 vCPUs (AMD EPYC).", "one route's r²SCAN+rVV10 relaxations and elastic bands in our DFT code, with starts and steps from PET-MAD (94 atoms): 635 s on 8 vCPUs (AMD EPYC).", "r²SCAN+rVV10 single points in our DFT code, with a search for lower electronic states and Bader charges (94 atoms): 525 s on 16 vCPUs (Intel Xeon).", "the phases, bands and saddle relaxed again in r²SCAN, in our DFT code, with steps from PET-MAD (94 atoms): 794 s on 8 vCPUs (AMD EPYC).", "r²SCAN single points in our DFT code, with a search for lower electronic states (94 atoms): 390 s on 16 vCPUs (AMD EPYC).", "the phases, bands and saddle relaxed again in PBEsol, in our DFT code, with steps from PET-MAD (94 atoms): 701 s on 8 vCPUs (AMD EPYC).", "PBEsol single points in our DFT code, with a search for lower electronic states (94 atoms): 43 s on 16 vCPUs (AMD EPYC).", "the phases, bands and saddle relaxed again in LDA, in our DFT code, with steps from PET-MAD (94 atoms): 616 s on 8 vCPUs (AMD EPYC).", "LDA single points in our DFT code, with a search for lower electronic states (94 atoms): 38 s on 16 vCPUs (AMD EPYC).", "HSE06 single points in our DFT code, with a search for lower electronic states (94 atoms): 46 s on one H200."]}